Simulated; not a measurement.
{"formula": "PuFe2GeC", "space_group": "Cmcm", "property": "Bader charges", "method": {"name": "r²SCAN, with Bader's analysis of the density", "program": "our DFT code", "known_error": "In our tests on over 100 crystals, our DFT code's and VASP's mean charges of an element differed by 0.01 e in the median, and by about 0.3 e at most, in perchlorates, where our DFT code's match a calculation with all the electrons."}, "notes": ["A Bader charge is not an oxidation state: in a salt it's usually smaller, and in an alloy it also counts how the atoms share the space.", "Our own script averages the atoms' charges, and gives any maximum of the density on a bond between two like atoms of a non-metal or metalloid to those atoms.", "Electrons between the atoms, as in an electride, count as an atom's unless the density has a maximum there.", "The values leave out spin–orbit coupling.", "The remaining notes are on the crystal's structure and ground state.", "r²SCAN puts the magnetic metals Cr, Fe and Co too low in energy beside many of their compounds, so one that has been made can seem unstable, most of all where that element is among its competing phases.", "A partly filled 5f shell has several states in r²SCAN, and a calculation can end in one that is up to 0.1 eV per atom above the lowest, with another gap and another ranking of the magnetic orders. In our tests, r²SCAN's volumes for metals with moments on plutonium ran from 6% too small to 10% too large.", "The ground state's moments on plutonium are the spins alone, without the orbital moments that spin–orbit coupling brings. The real moments on plutonium, and their order, may be quite different, and in many such metals they vanish.", "DFT can miss strong correlation in the 5f bands of plutonium, so the real states at the Fermi level may be quite different.", "r²SCAN can give a metal moments that are too large, or that the real one lacks, and can choose the wrong order."], "structure": {"cell": {"a": 3.631, "b": 10.919, "c": 7.257}, "sites": [["Pu", "4c", 0, 0.4603, 0.25], ["Fe", "8f", 0, 0.1662, 0.0528], ["Ge", "4c", 0, 0.7351, 0.25], ["C", "4a", 0, 0, 0]], "relaxed_in": "r²SCAN", "starting_structure": "a calculated one from the Alexandria database"}, "values": {"mean_charges_e": {"Pu": 1.6, "Fe": 0.28, "Ge": -0.71, "C": -1.45}, "mean_basin_volumes_Å3": {"Pu": 18.3, "Fe": 12.1, "Ge": 17.2, "C": 12.2}}, "ground_state": {"method": "r²SCAN", "program": "our DFT code", "energy_above_hull_meV_per_atom": 49, "magnetic_order": "antiferromagnetic"}, "run_times": {"this_property": ["Our DFT code, r²SCAN single point with Bader charges (20 atoms, 300 k-points, spin-polarised): 93 s on 16 vCPUs (AMD EPYC)."]}}